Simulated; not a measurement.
{"material": "amorphous SiO₂/largely crystalline HfO₂ with an oxide layer of 50% Ba and 50% Tl", "family": "dipole layers between amorphous silica and largely crystalline hafnia", "design": {"dopant": "Tl", "codopant": "Ba", "share": 50}, "added_cations_1e14_per_cm2": {"Ba": 3.63, "Tl": 3.63}, "method": "Learned potentials made this structure. NEP89 quenched the two films, and PET-MAD relaxed them, and then, with every mass set to 25 u, melted the middle of the stack at 5000 K, held it at 3200 K for 4.5 ps, cooled it to 1400 K in 9 ps and then to 100 K, and relaxed it. r²SCAN at 500 eV (PAW, Γ point, dipole correction) then relaxed it for up to 12 steps, towards 0.12 eV/Å. Atoms tagged 0 stayed where the potentials put them, and those tagged 2 moved as one body. The undoped stacks' and crystalline oxides' values were calculated beforehand in the DFT code, with the same PAW files. A threshold shift is the vacuum step of a blank, which is the same stack with a layer of HfO₂, less this stack's.", "check_against_measurements": "This method missed its check: for six elements, differences between mean shifts were 0.32 V off, where 0.25 was allowed and predicting no change gives 0.44. That supports a large change's direction, and not its size. The other quantities are unchecked. No measured shift was compared for Ba. No measured shift was compared for Tl.", "limits": "There is no silicon channel, gate metal or fixed charge, and the layer was put at the interface by hand. The potentials have no explicit long-range electrostatics. PET-MAD's energies favour large dipoles more than r²SCAN's do, so it probably exaggerates differences between layers. The slab's free faces can set its gap. The melt's height is fixed by an assumed volume for each oxide, which the added thickness mostly repeats.", "note": "This is one small glass. Its step scatters from glass to glass by 0.6 to 1.2 V, depending on the layer, so only the mean of many is a prediction. A state's shares are as the DFT code divides it among the atoms, and another division would give other shares.", "zero_of_the_shifts": "The blank only adds HfO₂ to HfO₂, which should shift nothing, yet its vacuum step lies 0.26 ± 0.05 V from that of the stack with no layer, for an unknown cause. So the zero of these shifts is unsure by about that much, and those from the blank were mostly more negative than the measured ones.", "threshold_shift_of_all_cells_V": {"mean": -1.198, "standard_error": 0.087, "cells": 123, "mean_from_the_stack_with_no_layer": -0.944}, "r2SCAN": {"vacuum_step_hafnia_less_silica_eV": 1.257, "slab_gap_eV": 2.693, "highest_filled_state_shares": {"Si": 0.0, "O": 0.68, "Hf": 0.04, "Ba": 0.0, "Tl": 0.27}, "lowest_empty_state_shares": {"Si": 0.3, "O": 0.66, "Hf": 0.0, "Ba": 0.0, "Tl": 0.03}, "threshold_shift_V": -3.122, "largest_force_left_eV_per_angstrom": 0.099, "dopants": {"Ba": {"effective_coordination_number": 5.18, "oxygen_bond_angstrom": 2.706, "share_of_its_oxygens_on_Si": 0.47, "share_of_its_oxygens_on_Hf": 0.58}, "Tl": {"effective_coordination_number": 3.71, "oxygen_bond_angstrom": 2.568, "share_of_its_oxygens_on_Si": 0.5, "share_of_its_oxygens_on_Hf": 0.57}}, "Si_O_Si_bridges": 46, "oxygens_on_one_Si": 5, "O_O_bonds": 0}, "structure_from_the_learned_potentials": {"cell_angstrom": [10.5, 10.5, 29.0], "elements": "Si O O O O Si O Si O O O O O O O O Si O O O O Si Si O Si Si Si Si O O O O O O O O O Si O O O Si Si O O O Si O Si Si Si Si O O Si O O O O O O O Si Si O O Si Si O Si O O O O O O O Hf O O O O O O Hf Hf Hf Hf Hf Hf Hf O O Hf Hf Hf Hf Hf Hf Hf Hf Hf Hf O O O O O Hf O O O Hf O O Hf O O O O O O O O O O O O O Hf O O Hf O O O O O Hf O O O O O O Ba Tl Tl O Tl O Ba O O O Ba Ba Tl", "tags": "00000110011001011111111110001000100000011011111001110100100101001111111022111212111212111222212111111221221221112122111222122212221122221112211211111111111111", "positions_angstrom": [[9.438, 1.567, 7.17], [3.667, 6.087, 7.329], [10.252, 8.343, 5.549], [7.912, 2.169, 7.323], [0.241, 3.894, 8.451], [1.222, 5.305, 11.473], [1.778, 3.253, 14.909], [0.986, 3.529, 7.077], [6.335, 0.138, 7.084], [8.443, 7.4, 13.037], [5.18, 8.515, 11.322], [3.45, 8.221, 8.852], [4.907, 9.695, 5.192], [1.891, 2.181, 10.137], [9.073, 8.654, 8.049], [4.446, 2.683, 10.882], [9.017, 8.601, 12.098], [8.57, 0.945, 13.145], [6.848, 5.602, 14.372], [3.637, 9.218, 13.424], [1.151, 6.303, 12.687], [6.027, 7.277, 10.636], [1.453, 2.235, 13.755], [1.388, 6.023, 9.922], [0.042, 5.196, 9.413], [6.342, 1.71, 7.439], [2.511, 9.424, 8.262], [1.383, 8.343, 5.753], [10.272, 4.635, 10.938], [2.467, 2.821, 7.2], [5.47, 8.047, 7.133], [5.261, 2.635, 6.623], [0.095, 2.438, 12.843], [9.355, 0.16, 6.389], [1.267, 4.969, 6.403], [10.402, 2.577, 6.314], [9.43, 6.233, 8.789], [3.481, 10.419, 5.604], [10.253, 1.352, 8.564], [1.729, 10.215, 9.418], [5.172, 6.537, 9.452], [2.72, 5.62, 6.083], [2.907, 2.751, 11.304], [6.886, 1.671, 11.287], [5.833, 1.733, 8.947], [6.407, 6.308, 11.856], [0.786, 1.045, 9.809], [7.583, 8.795, 5.804], [6.082, 9.27, 6.269], [5.976, 2.626, 10.299], [5.129, 9.096, 12.921], [8.89, 7.685, 9.319], [2.229, 6.995, 5.319], [0.05, 0.566, 11.156], [9.071, 9.065, 6.46], [2.196, 9.582, 5.034], [7.828, 9.582, 11.573], [1.453, 8.596, 7.359], [3.56, 4.339, 5.416], [7.34, 7.657, 9.745], [3.37, 10.364, 7.244], [9.709, 8.06, 10.686], [4.518, 7.212, 8.142], [3.714, 2.834, 6.103], [5.941, 0.02, 13.046], [5.989, 8.034, 13.803], [7.285, 0.466, 12.255], [6.924, 6.787, 13.349], [10.13, 9.436, 12.91], [10.21, 0.719, 12.827], [2.463, 4.281, 11.596], [3.457, 1.497, 5.173], [0.305, 9.845, 21.94], [3.809, 2.071, 22.148], [2.112, 0.694, 20.128], [2.128, 7.004, 16.633], [7.317, 8.842, 18.162], [7.308, 0.599, 23.528], [5.544, 3.744, 20.098], [7.304, 9.845, 21.941], [8.751, 3.957, 15.495], [5.533, 8.776, 20.231], [1.736, 5.711, 19.516], [5.556, 7.006, 23.959], [7.524, 4.686, 19.885], [3.807, 0.597, 23.527], [0.249, 4.321, 19.798], [7.328, 10.294, 19.708], [5.582, 7.583, 18.367], [2.056, 8.436, 22.424], [9.057, 3.189, 22.444], [9.054, 4.563, 23.913], [2.057, 1.749, 23.964], [8.859, 7.443, 18.586], [5.556, 8.436, 22.424], [0.34, 9.97, 19.686], [2.118, 1.967, 18.587], [7.249, 4.893, 16.341], [5.591, 2.446, 18.189], [3.62, 4.671, 19.851], [3.957, 10.174, 19.804], [7.305, 5.856, 23.538], [3.806, 5.856, 23.538], [3.837, 8.83, 18.141], [9.055, 7.005, 23.959], [5.555, 9.81, 23.891], [5.731, 6.388, 16.814], [2.054, 4.563, 23.913], [5.557, 3.188, 22.445], [3.89, 1.059, 18.071], [6.992, 6.52, 19.355], [2.069, 3.31, 20.342], [0.306, 5.855, 23.537], [0.254, 8.282, 18.366], [3.804, 4.596, 21.959], [0.307, 0.599, 23.527], [9.176, 0.57, 19.585], [3.584, 3.583, 18.198], [2.115, 8.652, 20.256], [0.305, 4.597, 21.957], [5.556, 4.564, 23.912], [7.306, 4.598, 21.958], [4.081, 6.425, 19.112], [0.306, 2.074, 22.148], [9.059, 9.808, 23.892], [2.055, 7.005, 23.957], [5.574, 0.882, 20.065], [3.806, 7.319, 22.142], [0.305, 7.319, 22.14], [9.056, 8.435, 22.424], [8.618, 6.412, 16.866], [9.371, 5.745, 19.532], [2.058, 3.188, 22.444], [9.057, 1.748, 23.966], [7.306, 7.319, 22.141], [7.308, 2.074, 22.15], [9.032, 3.369, 20.39], [7.36, 3.809, 18.153], [2.222, 7.41, 18.575], [5.559, 1.748, 23.966], [2.057, 9.81, 23.892], [6.905, 0.978, 17.959], [1.039, 0.41, 17.865], [3.801, 9.844, 21.939], [2.713, 1.968, 12.706], [0.111, 5.613, 15.321], [7.02, 4.929, 7.945], [7.206, 10.172, 15.984], [9.009, 8.646, 20.305], [8.28, 3.772, 12.86], [0.561, 3.274, 18.148], [2.43, 9.698, 15.941], [0.931, 0.647, 14.053], [5.688, 3.367, 16.382], [6.688, 3.997, 10.024], [3.757, 4.906, 15.832], [1.976, 8.529, 11.665], [9.371, 1.924, 16.903]]}, "structure_after_r2SCAN": {"cell_angstrom": [10.5, 10.5, 29.0], "elements": "Si O O O O Si O Si O O O O O O O O Si O O O O Si Si O Si Si Si Si O O O O O O O O O Si O O O Si Si O O O Si O Si Si Si Si O O Si O O O O O O O Si Si O O Si Si O Si O O O O O O O Hf O O O O O O Hf Hf Hf Hf Hf Hf Hf O O Hf Hf Hf Hf Hf Hf Hf Hf Hf Hf O O O O O Hf O O O Hf O O Hf O O O O O O O O O O O O O Hf O O Hf O O O O O Hf O O O O O O Ba Tl Tl O Tl O Ba O O O Ba Ba Tl", "tags": "00000110011001011111111110001000100000011011111001110100100101001111111022111212111212111222212111111221221221112122111222122212221122221112211211111111111111", "positions_angstrom": [[9.438, 1.567, 7.17], [3.667, 6.087, 7.329], [10.252, 8.343, 5.549], [7.912, 2.169, 7.323], [0.241, 3.894, 8.451], [1.317, 5.371, 11.418], [2.189, 3.024, 14.857], [0.986, 3.529, 7.077], [6.335, 0.138, 7.084], [8.455, 7.387, 12.852], [5.263, 8.525, 11.282], [3.45, 8.221, 8.852], [4.907, 9.695, 5.192], [1.942, 2.22, 10.025], [9.073, 8.654, 8.049], [4.508, 2.85, 10.755], [9.036, 8.643, 12.021], [8.657, 1.005, 13.08], [6.952, 5.544, 14.275], [3.77, 9.228, 13.405], [1.316, 6.391, 12.61], [6.046, 7.249, 10.612], [1.692, 2.095, 13.69], [1.446, 6.014, 9.83], [0.066, 5.21, 9.406], [6.342, 1.71, 7.439], [2.511, 9.424, 8.262], [1.383, 8.343, 5.753], [10.344, 4.7, 10.947], [2.467, 2.821, 7.2], [5.47, 8.047, 7.133], [5.261, 2.635, 6.623], [0.262, 2.409, 12.92], [9.355, 0.16, 6.389], [1.267, 4.969, 6.403], [10.402, 2.577, 6.314], [9.43, 6.233, 8.789], [3.481, 10.419, 5.604], [10.253, 1.352, 8.564], [1.742, 10.235, 9.399], [5.194, 6.521, 9.419], [2.72, 5.62, 6.083], [2.972, 2.783, 11.19], [6.893, 1.722, 11.27], [5.84, 1.69, 8.942], [6.37, 6.242, 11.809], [0.822, 1.076, 9.786], [7.583, 8.795, 5.804], [6.082, 9.27, 6.269], [6.041, 2.663, 10.233], [5.248, 9.089, 12.881], [8.912, 7.686, 9.318], [2.229, 6.995, 5.319], [0.108, 0.616, 11.139], [9.071, 9.065, 6.46], [2.196, 9.582, 5.034], [7.896, 9.665, 11.463], [1.453, 8.596, 7.359], [3.56, 4.339, 5.416], [7.37, 7.629, 9.742], [3.37, 10.364, 7.244], [9.772, 8.112, 10.627], [4.518, 7.212, 8.142], [3.714, 2.834, 6.103], [6.055, 0.008, 13.02], [6.068, 7.985, 13.745], [7.363, 0.519, 12.21], [6.989, 6.736, 13.261], [10.119, 9.455, 12.881], [10.302, 0.731, 12.816], [2.494, 4.281, 11.57], [3.457, 1.497, 5.173], [0.873, 9.887, 21.746], [4.377, 2.114, 21.955], [2.658, 0.74, 19.927], [2.714, 6.985, 16.5], [7.873, 8.855, 17.974], [7.876, 0.641, 23.335], [6.112, 3.77, 19.892], [7.872, 9.887, 21.748], [9.132, 4.063, 15.166], [6.111, 8.832, 20.04], [2.313, 5.739, 19.361], [6.124, 7.048, 23.766], [8.091, 4.706, 19.697], [4.375, 0.64, 23.334], [0.813, 4.365, 19.626], [7.858, 10.317, 19.529], [6.134, 7.61, 18.229], [2.624, 8.478, 22.231], [9.625, 3.232, 22.251], [9.623, 4.606, 23.72], [2.626, 1.791, 23.77], [9.421, 7.473, 18.403], [6.125, 8.478, 22.231], [0.878, 10.004, 19.51], [2.66, 2.029, 18.39], [7.729, 4.93, 16.211], [6.116, 2.464, 18.021], [4.185, 4.697, 19.674], [4.495, 10.218, 19.627], [7.874, 5.898, 23.345], [4.374, 5.898, 23.345], [4.396, 8.859, 17.974], [9.624, 7.047, 23.766], [6.123, 9.852, 23.698], [6.233, 6.399, 16.686], [2.622, 4.606, 23.72], [6.126, 3.23, 22.252], [4.407, 1.084, 17.873], [7.57, 6.547, 19.179], [2.63, 3.332, 20.139], [0.874, 5.897, 23.344], [0.83, 8.325, 18.167], [4.372, 4.638, 21.766], [0.875, 0.641, 23.334], [9.704, 0.605, 19.374], [4.144, 3.625, 18.005], [2.671, 8.703, 20.065], [0.873, 4.639, 21.764], [6.124, 4.606, 23.719], [7.875, 4.64, 21.765], [4.652, 6.477, 19.017], [0.875, 2.116, 21.955], [9.627, 9.85, 23.699], [2.623, 7.047, 23.764], [6.109, 0.933, 19.875], [4.375, 7.362, 21.949], [0.873, 7.361, 21.947], [9.625, 8.477, 22.231], [9.157, 6.412, 16.693], [9.943, 5.772, 19.318], [2.626, 3.23, 22.251], [9.625, 1.79, 23.773], [7.874, 7.361, 21.948], [7.876, 2.116, 21.956], [9.605, 3.402, 20.188], [7.936, 3.808, 17.959], [2.799, 7.424, 18.433], [6.127, 1.79, 23.773], [2.626, 9.853, 23.699], [7.411, 0.968, 17.753], [1.526, 0.494, 17.7], [4.37, 9.886, 21.746], [2.841, 1.866, 12.508], [0.706, 5.369, 15.455], [7.093, 4.978, 7.816], [7.712, 10.119, 15.827], [9.582, 8.683, 20.102], [8.462, 3.794, 12.849], [1.139, 3.396, 17.918], [2.87, 9.687, 15.902], [1.136, 0.505, 13.902], [6.205, 3.376, 16.222], [6.812, 3.974, 9.825], [4.336, 4.908, 15.6], [1.995, 8.71, 11.786], [9.854, 1.889, 16.868]]}, "run_times": ["melt and quench of 2 cells with the learned potential PET-MAD, 64 runs (158 atoms): 1,939 to 5,186 s each on 4 vCPUs (AMD EPYC, Intel Xeon).", "r²SCAN relaxation, 123 runs (158 atoms): 122 to 1,612 s each on 16 vCPUs (AMD EPYC, Intel Xeon).", "HSE06 single point, 4 runs (158 atoms): 371 to 1,193 s each on 16 vCPUs (AMD EPYC, Intel Xeon)."]}